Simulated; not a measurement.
{"formula": "Al2AsS4", "space_group": "P4/nnc", "property": "refractive index and optical absorption", "method": {"name": "r²SCAN by independent particles, moved to HSE06's gap, without excitons, local fields, phonons or spin–orbit coupling", "program": "dft", "known_error": "In our tests on 54 crystals with direct gaps over 1.2 eV, it missed the refractive index measured below the gap by 3% on average, while Abbe numbers were about a quarter too high, and absorption near the edge was often only half the measured."}, "notes": ["Local fields, which are strong in a molecule or a molecular ion, would lower the index most along its bonds, and can halve the birefringence.", "The onsets share the error of HSE06's gap. In our tests on 150 semiconductors to which it gave 1 to 4 eV, HSE06 missed the measured gap by 0.3 eV on average, and was up to about 1 eV too narrow in ionic ones.", "Coordinates of k are in the reciprocal axes of the conventional cell.", "The remaining notes are on the crystal's structure and ground state.", "The gap in r²SCAN is typically 20 to 30% too narrow, by our tests."], "caution": "Some of these results are doubtful; see the notes after them.", "values": {"refractive_index_at_long_wavelengths": 2.6, "electronic_permittivity": 6.74, "refractive_index_at_589_nm": 2.83, "refractive_index_at_589_nm_by_polarisation": {"across c": 2.98, "along c": 2.5}, "birefringence_at_long_wavelengths": 0.347, "birefringence_at_589_nm": 0.484, "abbe_number": 7.9, "onset_of_direct_absorption_at_1_per_μm_eV": 3.06, "onset_above_band_gap_eV": 0.06, "onset_of_direct_absorption_at_10_per_μm_eV": 3.2, "direct_absorption_at_589_nm_per_μm": 0, "efficiency_of_an_ideal_solar_cell_0.5_μm_thick_by_direct_absorption_percent": 3.9}, "structure": {"origin_choice": 2, "cell": {"a": 7.236, "c": 11.973}, "sites": [["Al", "4c", 0.25, 0.75, 0.75], ["Al", "4d", 0.25, 0.75, 0], ["As", "4e", 0.25, 0.25, 0.1377], ["S", "16k", 0.0756, 0.5923, 0.6261]], "relaxed_in": "r²SCAN", "starting_structure": "a guess, made by putting other elements into another crystal's structure, and relaxing or resizing it with learned potentials"}, "ground_state": {"method": "r²SCAN", "program": "dft", "energy_above_hull_meV_per_atom": 61, "magnetic_order": "none"}, "notes_on_the_results": {"notes": ["Every transition is moved up by 0.48 eV, which makes the least direct gap 3.02 eV, as in HSE06. The band gap in HSE06 is 3.00 eV, and without phonons nothing is absorbed between the two.", "The transition across r²SCAN's least direct gap, at a point near k = (0.12, 0.12, 0.03), is weak: its Kane energy 2|p|²/m is 0.07 eV, as a mean over polarisations (0.11 across c and 0.00 along c). The first transition at that point whose mean Kane energy is 1 eV or more lies 0.44 eV higher.", "Some polarisation reaches 1 per μm at 3.05 eV, and at 3.14 eV all of them do, a spread of 0.09 eV. By axis, it is first reached at 3.05 eV across c and 3.14 eV along c.", "Up to 10 eV, the mean ε₂, smoothed, has peaks of 7.5 at 3.5 eV, 10 at 4.1 eV and 8.8 at 7.9 eV.", "Sunlight (AM1.5G) offers 1.9 mA/cm² above the band gap of 3.00 eV, of which a film 500 nm thick on a mirror, with no reflection at its front, absorbs 1.6. With only the radiative loss of a perfect absorber with that gap, a film's efficiency would be 3.9%.", "Spin–orbit coupling, which is left out, narrows the band gap by 0.06 eV, and may move the onsets by as much."]}, "run_times": {"this_property": ["HSE06 single point with band energies (28 atoms, 18 k-points, bands at 9 k-points): 55 s on 16 vCPUs (AMD EPYC).", "r²SCAN single point with independent-particle optics, 2 runs (28 atoms, 36 k-points): 47 s (1 k-point for the optics, 53 empty bands) and 13 min (117 empty bands) on 4 vCPUs (AMD EPYC).", "Together these used 71 vCPU-minutes."]}}